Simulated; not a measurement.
{"formula": "Zn4OS3", "space_group": "P-43m", "property": "surface energy and band edges", "of": {"face": "(2 2 1)", "terminations": ["half a plane of S, with 2 Zn at 0.47 Å beneath it as cut", "half a plane of S, with Zn at 0.32 Å beneath it as cut"]}, "method": {"name": "r²SCAN on a slab", "program": "dft"}, "notes": ["The cut leaves half of one plane on each side, and a face that ends in a whole plane can have very different values.", "The cut breaks 9.9 Zn–S (2.32 Å) and 2.5 Zn–O (2.04 Å) bonds per nm², for the two new faces together.", "The slab's two sides differ, so its energy and stress are their means, and any pair of numbers is in the order of the terminations.", "The slab is bare and stoichiometric. A learned potential (PET-OMat) chose its cut.", "The remaining notes are on the crystal's structure and ground state.", "The gap of an oxide of Zn, Cd, In or tetravalent Sn in r²SCAN is often half the real one."], "caution": "Some of these results are doubtful; see the notes after them.", "structure": {"cell": {"a": 5.178}, "sites": [["Zn", "4e", 0.2276, 0.2276, 0.2276], ["O", "1a", 0, 0, 0], ["S", "3c", 0, 0.5, 0.5]], "relaxed_in": "r²SCAN", "starting_structure": "a calculated one from the Open Quantum Materials Database", "slab": {"atoms": 144, "thickness_A": 15.5, "surface_cell": {"a": 11.58, "b": 14.64, "gamma": 108.4}}}, "values": {"mean_surface_energy_J_per_m2": null, "ionisation_energy_eV": null, "electron_affinity_eV": null}, "ground_state": {"method": "r²SCAN", "program": "dft", "energy_above_hull_meV_per_atom": 79, "magnetic_order": "none"}, "notes_on_the_results": {"notes": ["As cut, the slab has an electric field inside, from a polar cut or from charge that passes between its sides, and it wasn't relaxed. Another termination of this face needn't have one. Such a field tilts a slab's levels, and makes its energy depend on its thickness. So its figures are unreliable, and none is given as a value."], "on_the_method": {"known_error": "None applies, since it gives no value."}}, "run_times": {"this_property": ["The learned potential PET-OMat, first guess at the structure, which DFT may not use (8 atoms): 10 s on 4 vCPUs (Intel Xeon).", "The learned potential PET-OMat, screening and relaxations of candidate slabs, 4 runs (at most 128 atoms): from 39 s (1 face) to 4.7 min (9 faces) on 16 vCPUs (AMD EPYC), summing to 8.2 min.", "r²SCAN single point, 10 runs: from 14 s (40 atoms, 12 k-points, cell with vacuum) to 6.4 min (112 atoms, 32 k-points, cell with vacuum) on 16 vCPUs, summing to 27 min.", "r²SCAN single point, 10 runs: from 6 s (8 atoms, 80 k-points) to 35 s (32 atoms, 16 k-points, cell with vacuum) on 4 vCPUs, summing to 3.2 min.", "r²SCAN relaxation in a fixed cell, 2 runs (24 atoms, cell with vacuum): 19 s (12 k-points, 4 steps) and 48 s (16 k-points, 5 steps) on 4 vCPUs.", "r²SCAN relaxation in a fixed cell, 2 runs (cell with vacuum, 5 steps): 17 s (32 atoms, 16 k-points) and 27 s (40 atoms, 12 k-points) on 16 vCPUs (AMD EPYC).", "r²SCAN single point with band energies, 2 runs (cell with vacuum): 27 s (32 atoms, 16 k-points, bands at 24 k-points) and 46 s (40 atoms, 12 k-points, bands at 22 k-points) on 16 vCPUs (AMD EPYC).", "r²SCAN single point with band energies, 2 runs (8 atoms, bands at 1 k-point): 5 s (5×5×5 k-mesh) and 6 s (54 k-points) on 4 vCPUs (AMD EPYC).", "HSE06 single point with band energies (8 atoms, 5×5×5 k-mesh, bands at 2 k-points): 15 s on 16 vCPUs (AMD EPYC).", "HSE06 single point, 2 runs (24 atoms, cell with vacuum): 22 s (9 k-points) and 30 s (6 k-points) on 16 vCPUs (AMD EPYC).", "Together these used 10 vCPU-hours.", "These runs were for 5 cuts of its faces together."]}}